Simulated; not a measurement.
{"formula": "MnPuO4(OH)2", "space_group": "Cm", "property": "magnetic ground state among collinear orders", "method": {"name": "r²SCAN+U (U = 1.7 eV on Mn and 1 eV on Pu)", "program": "dft", "known_error": "On oxides and halides with a U in our tests, it told rightly whether a magnet has a net moment or is an antiferromagnet in 158 of 184, missed measured ordered moments by 0.3 μB on average, and gave an order to 10 of 11 that really have none."}, "notes": ["The moments are spins alone, and a site's is that within a sphere whose radius is about 0.4 of its atom's shortest bond.", "A label such as O1 counts that element's sites, in the structure's order.", "The values with spin–orbit coupling rest on a further run, with no atom moved and the spins started along c. All the others leave it out. A small change in an actinide's spin doesn't show that the coupling matters little.", "The moments on plutonium are the spins alone, without the orbital moment, which opposes the spin and is usually as large or larger. The real moments on plutonium, and their order, may be quite different, or they may vanish.", "In our tests on oxides, the gap in r²SCAN with a U missed measured ones by 0.5 eV on average, and was about as often too wide as too narrow."], "caution": "Some of these results are doubtful; see the notes after them.", "structure": {"cell": {"a": 8.939, "b": 5.68, "c": 5.183, "beta": 120.87}, "sites": [["Mn", "2a", 0, 0, 0], ["Pu", "2a", 0.4983, 0, 0.4719], ["O", "2a", 0.2805, 0, 0.4062], ["O", "2a", 0.72, 0, 0.561], ["O", "4b", 0.0836, 0.2357, 0.8351], ["O", "4b", 0.4207, 0.2634, 0.151], ["H", "4b", 0.2146, 0.2412, 0.9542]], "relaxed_in": "r²SCAN+U (U = 1.7 eV on Mn and 1 eV on Pu)", "starting_structure": "a calculated one from the Alexandria database"}, "values": {"magnetic_order": "ferromagnetic", "kind_of_order_is_decided_in_this_method": true, "net_moment_μB_per_formula_unit": 5.0, "magnetisation_T": 0.52, "site_moments_μB": {"Mn": 3.24, "Pu": 1.24, "O1": -0.06, "O2": -0.07, "O3": -0.03, "O4": -0.11}, "with_spin_orbit": {"sizes_of_spin_moments_μB": {"Mn": 3.24, "Pu": 1.12}, "net_spin_moment_μB_per_formula_unit": 4.92}, "without_it_on_the_same_k_points": {"sizes_of_spin_moments_μB": {"Mn": 3.24, "Pu": 1.24}, "net_spin_moment_μB_per_formula_unit": 5.0}, "list_of_orders": [{"order": "parallel spins", "energy_meV_per_magnetic_atom": 0}, {"order": "spins opposed in half of the Mn–Pu pairs at 3.75 Å, none at 3.83 Å and none at 3.87 Å", "energy_meV_per_magnetic_atom": 14.2}, {"order": "spins opposed in none of the Mn–Pu pairs at 3.75 Å, all at 3.83 Å and all at 3.87 Å", "energy_meV_per_magnetic_atom": 16.6}, {"order": "spins opposed in none of the Mn–Pu pairs at 3.75 Å, none at 3.83 Å and all at 3.87 Å", "energy_meV_per_magnetic_atom": 17.3}, {"order": "spins opposed in all of the Mn–Pu pairs at 3.75 Å, none at 3.83 Å and none at 3.87 Å (1.0 μB on Pu)", "energy_meV_per_magnetic_atom": 32}]}, "ground_state": {"method": "r²SCAN+U", "program": "dft", "energy_above_hull_meV_per_atom": 187}, "notes_on_the_results": {"notes": ["By their coarse meshes of k-points, the list's energies can be several meV off.", "The pairs that O bridges at over 140° are Mn–O–Pu at 3.75 Å (144°) and 3.94 Å (143°).", "This is the lowest state found from 12 collinear starts. The list's distances and energies, per Mn or Pu atom, are from rougher runs with fewer k-points, on the structure relaxed from parallel spins. With the two compared states relaxed and with the full k-points, the best other state lies 13.5 meV per Mn or Pu atom higher. The gap depends on the magnetic order: on the k-points of the final runs in r²SCAN+U, an order with opposed spins at +13.5 meV per Mn or Pu atom has a gap about 0.5 eV wider than the given order's. The list leaves out further states, from +17.7 up.", "The electrons with a U may settle in several states, and this is the lowest that a search found in this cell."]}}